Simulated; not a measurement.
{"formula": "Ca2RhPtP2", "space_group": "Pmc2_1", "property": "relaxed structure and formation energy", "method": {"name": "r²SCAN", "program": "dft", "known_error": "On compounds other than oxides and halides in our tests, it missed measured formation enthalpies by 0.06 eV per atom and volumes by 1.6% on average. Its competing phases and elements may have used any of our builds. Put on one zero, their energies agreed within 0.13 meV per atom in nine of ten, but about one magnetic run in fifty ended in another state."}, "notes": ["A learned potential took the relaxation's first steps, and DFT finished it. No distortion of lower symmetry was looked for, except any that an order of spins or orbitals brings, so the crystal may be unstable against one.", "The values with spin–orbit coupling rest on a further run, with no atom moved. All the others leave it out.", "The hull is built from a list of measured and predicted phases of these elements, in the same method. Most of those were relaxed by a learned potential and then loosely by DFT, which in a few left the potential's cell as it was.", "In our tests the cohesive energies of 22 transition metals missed by 0.4 eV per atom on average, and a compound carries its elements' errors in proportion.", "The states at the Fermi level are averaged over about 0.1 eV.", "A label such as Ca1 counts that element's sites, in the structure's order.", "Our list of phases has no other structure of this formula, so none was compared."], "values": {"formation_energy_eV_per_atom": -1.185, "energy_above_hull_meV_per_atom": 39, "cohesive_energy_eV_per_atom": 4.86, "band_gap_eV": 0.0, "states_at_fermi_level_per_eV_per_atom": 0.67, "unenhanced_sommerfeld_coefficient_mJ_per_K2_per_mol_of_atoms": 1.59, "density_g_per_cm3": 6.25, "volume_Å3_per_atom": 19.48, "magnetic_order": "none", "formation_energy_with_spin_orbit_eV_per_atom": -1.18, "band_gap_with_spin_orbit_eV": 0.0, "states_at_fermi_level_with_spin_orbit_per_eV_per_atom": 0.56, "dimensions_of_bonding": 3, "is_polar": true, "nearest_neighbours_Å": {"Rh–P": 2.21, "Pt–P": 2.28, "Ca–P": 2.97}, "neighbours": {"Ca1": "4 P (2 at 2.98 and 2 at 3.05 Å), 2 Rh at 3.02 Å and 2 Pt at 3.03 Å", "Ca2": "6 P (2 at 2.97, 2 at 3.07 and 2 at 3.09 Å) [CaP₆ trigonal prism]", "Rh": "3 P (1 at 2.21, 1 at 2.39 and 1 at 2.43 Å) and 1 Pt at 3.00 Å [RhP₃, flat, with angles of 104, 108 and 147°]", "Pt": "3 P (1 at 2.28, 1 at 2.30 and 1 at 2.41 Å) and 1 Rh at 3.00 Å [PtP₃, flat, with angles of 102, 110 and 148°]", "P1": "2 Rh at 2.39 and 2.43 Å, 1 Pt at 2.41 Å and 6 Ca (2 at 2.98, 2 at 3.05 and 2 at 3.09 Å)", "P2": "1 Rh at 2.21 Å, 2 Pt at 2.28 and 2.30 Å and 4 Ca (2 at 2.97 and 2 at 3.07 Å)"}, "shortest_distances_of_other_pairs_Å": {"Ca–Ca": 3.59}, "lowest_mixture_of_other_formulas": [{"formula": "CaPtP", "space_group": "Pmc2_1", "share_of_atoms": 0.5, "formation_energy_eV_per_atom": -1.29, "structure_is_from": "the Materials Project"}, {"formula": "CaRhP", "space_group": "P2_13", "share_of_atoms": 0.5, "formation_energy_eV_per_atom": -1.158, "structure_is_from": "OQMD"}], "energy_above_that_mixture_meV_per_atom": 39}, "structure": {"cell": {"a": 4.313, "b": 8.272, "c": 6.553}, "sites": [["Ca", "2a", 0, 0.0894, 0], ["Ca", "2a", 0, 0.3676, 0.4472], ["Rh", "2b", 0.5, 0.1551, 0.6886], ["Pt", "2b", 0.5, 0.3375, 0.0842], ["P", "2b", 0.5, 0.1177, 0.3262], ["P", "2b", 0.5, 0.418, 0.7522]], "relaxed_in": "r²SCAN", "before_relaxation": {"source": "a calculated one, made by putting other elements into a structure from the Materials Project or the Crystallography Open Database and relaxing it with the learned potential PET-OMat", "space_group": "Pmc2_1", "cell": {"a": 4.342, "b": 8.362, "c": 6.539}, "sites": [["Ca", "2a", 0, 0.0892, 0], ["Ca", "2a", 0, 0.3648, 0.4463], ["Rh", "2b", 0.5, 0.1548, 0.6863], ["Pt", "2b", 0.5, 0.3369, 0.0846], ["P", "2b", 0.5, 0.1149, 0.3242], ["P", "2b", 0.5, 0.4178, 0.7502]]}}, "notes_on_the_results": {"notes": ["Through its 4 P, Ca1 shares edges with 6 Ca and 2 Rh, and corners with 8 Ca (Ca–P–Ca 137 to 142°), 4 Rh and 4 Pt. Through its 6 P, Ca2 shares faces with 2 Ca, edges with 4 Ca, 2 Rh and 4 Pt, and corners with 8 Ca (Ca–P–Ca 137 to 151°), 4 Rh and 2 Pt. Through its 3 P, Rh shares edges with 4 Ca, and corners with 8 Ca, 2 Rh (Rh–P–Rh 119°) and 4 Pt. Through its 3 P, Pt shares edges with 4 Ca, and corners with 6 Ca, 4 Rh and 2 Pt (Pt–P–Pt 136°).", "The formation energy is relative to fcc Ca, fcc Rh, fcc Pt and black P (measured enthalpies usually start from red P or else from white P, which lies higher).", "No lower state came from starting with parallel or opposed spins."]}, "run_times": {"relaxation_and_ground_state": ["The learned potential PET-MAD, first guess at the structure, which DFT may not use (12 atoms): 14 s on 4 vCPUs (AMD EPYC).", "r²SCAN single point, 7 runs (12 atoms): from 17 s (160 k-points, light settings) to 41 s (360 k-points) on 4 vCPUs (AMD EPYC), summing to 3.3 min.", "r²SCAN single point, 5 runs (spin-polarised, light settings): from 15 s (12 atoms, 144 k-points) to 27 s (24 atoms, 72 k-points) on 16 vCPUs (AMD EPYC), summing to 2.0 min.", "r²SCAN relaxation (12 atoms, 168 k-points, 6 steps): 16 s on 16 vCPUs (AMD EPYC).", "r²SCAN single point with band energies (12 atoms, 200 k-points, bands at 198 k-points): 19 s on 16 vCPUs (AMD EPYC).", "r²SCAN single point with density of states (12 atoms, 108 k-points, 864-point k-mesh for the density of states): 19 s on 16 vCPUs (AMD EPYC).", "r²SCAN+SOC single point with density of states (12 atoms, 108 k-points, 864-point k-mesh for the density of states): 56 s on 16 vCPUs (AMD EPYC).", "Together these used 76 vCPU-minutes."]}}